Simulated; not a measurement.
{"formula": "Ca2BiF2", "space_group": "I4/mmm", "property": "electric field gradients and quadrupole couplings", "method": {"name": "r²SCAN", "program": "dft", "known_error": "In our tests on 74 crystals, 83 quadrupole couplings of various elements lay typically 10% from the measured ones, and within 25% four times in five, though small ones can be far off."}, "notes": ["The gradients are for atoms at rest. Vzz is the tensor's principal value of largest size. A coupling is the size of eQVzz/h, for the isotope's tabulated quadrupole moment Q (Stone, IAEA, INDC(NDS)-0833, 2021, and for Bi arXiv:2503.19488). The gradients are calculated with harder PAW data than usual, which can change the gradients at elements other than Bi by about a tenth.", "Spin–orbit coupling is left out, which can move the gradients at and beside Bi. In our tests it moved some heavy elements' by next to nothing, and Bi's in Bi₂Se₃ by over half."], "caution": "Some of these results are doubtful; see the notes after them.", "values": {"sites": {"Ca": {"Vzz_1e21_V_per_m2": 0.0}, "Bi": {"Vzz_1e21_V_per_m2": -74.9, "asymmetry": 0.0, "Vzz_axis": "along c", "isotope": "209Bi", "quadrupole_coupling_size_MHz": 765, "highest_NQR_line_MHz": 127}, "F": {"Vzz_1e21_V_per_m2": 0.98, "asymmetry": 0.0}}}, "structure": {"cell": {"a": 3.858, "c": 13.617}, "sites": [["Ca", "4e", 0, 0, 0.3452], ["Bi", "2a", 0, 0, 0], ["F", "4d", 0, 0.5, 0.25]], "relaxed_in": "r²SCAN", "starting_structure": "a calculated one from the Alexandria database"}, "ground_state": {"method": "r²SCAN", "program": "dft", "energy_above_hull_meV_per_atom": 0, "magnetic_order": "none"}, "notes_on_the_results": {"notes": ["By Löwdin's projections, Bi's p orbital along the axis of Vzz holds 1.52 electrons, and the two across it 1.19 each on average. These counts move charge from anions to cations, so they compare only between sites with like neighbours, and to about 0.03 electron. In our tests such counts followed large changes of a gradient, but not always those of about 10%.", "At Ca, Vzz is under 0.005 in size, and is counted as zero.", "At F, a coarser mesh of k-points may change the gradient by up to a quarter, or by 0.04 × 10²¹ V/m² where it is small."]}, "run_times": {"this_property": ["r²SCAN single point with electric field gradients, 2 runs (5 atoms, 800 eV cutoff): 36 s (1,944 k-points) and 69 s (3,888 k-points) on 4 vCPUs (AMD EPYC).", "r²SCAN single point (5 atoms, 972 k-points): 9 s on 4 vCPUs (AMD EPYC).", "Together these used 7.6 vCPU-minutes."]}}